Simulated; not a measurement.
{"formula": "BaMg8Al4", "space_group": "I4/mmm", "property": "electric field gradients and quadrupole couplings", "method": {"name": "r²SCAN", "program": "dft", "known_error": "In our tests on 74 crystals, 83 quadrupole couplings of various elements lay typically 10% from the measured ones, and within 25% four times in five, though small ones can be far off."}, "notes": ["The gradients are for atoms at rest. Vzz is the tensor's principal value of largest size. A coupling is the size of eQVzz/h, for the isotope's tabulated quadrupole moment Q (Stone, IAEA, INDC(NDS)-0833, 2021). A site's number counts its element's sites in the structure's order."], "caution": "Some of these results are doubtful; see the notes after them.", "structure": {"cell": {"a": 10.077, "c": 5.735}, "sites": [["Ba", "2a", 0, 0, 0], ["Mg", "8i", 0.3532, 0, 0], ["Mg", "8j", 0.2781, 0.5, 0], ["Al", "8f", 0.25, 0.25, 0.25]], "relaxed_in": "r²SCAN", "starting_structure": "a calculated one from the Alexandria database"}, "values": {"sites": {"Ba": {"Vzz_1e21_V_per_m2": null}, "Mg1": {"Vzz_1e21_V_per_m2": 0.33, "asymmetry": 0.09, "isotope": "25Mg", "quadrupole_coupling_size_MHz": 1.6, "highest_NQR_line_MHz": 0.479}, "Mg2": {"Vzz_1e21_V_per_m2": 0.73, "asymmetry": 0.58, "isotope": "25Mg", "quadrupole_coupling_size_MHz": 3.52, "highest_NQR_line_MHz": 0.998}, "Al": {"Vzz_1e21_V_per_m2": -0.64, "asymmetry": 0.55, "Vzz_axis": "at 84° to its shortest bond (to Al)", "isotope": "27Al", "quadrupole_coupling_size_MHz": 2.26, "highest_NQR_line_MHz": 0.643}}}, "ground_state": {"method": "r²SCAN", "program": "dft", "energy_above_hull_meV_per_atom": 15, "magnetic_order": "none"}, "notes_on_the_results": {"notes": ["In 10²¹ V/m², Vzz comes out as −1.21 (asymmetry 0.00) at Ba. That isn't given as a value, since it changes much with the k-points.", "At Al, a coarser mesh of k-points changes the gradient by 20%.", "By Löwdin's projections, Al's p orbital along the axis of Vzz holds 1.10 electrons, and the two across it 1.01 each on average. These counts move charge from anions to cations, so they compare only between sites with like neighbours, and to about 0.03 electron. In our tests an imbalance of under 0.2 electron followed the gradient poorly.", "At Mg1 and Mg2, a coarser mesh of k-points may change the gradient by up to a quarter, or by 0.04 × 10²¹ V/m² where it is small."]}, "run_times": {"this_property": ["r²SCAN single point with electric field gradients (13 atoms, 768 k-points): 11 s on 16 vCPUs (AMD EPYC).", "r²SCAN single point with electric field gradients (13 atoms, 320 k-points): 14 s on 4 vCPUs (AMD EPYC).", "r²SCAN single point (13 atoms, 320 k-points): 18 s on 4 vCPUs (AMD EPYC).", "Together these used 5.1 vCPU-minutes."]}}